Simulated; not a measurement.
{"material": "TiPdGe on Si(111)", "family": "metallic compounds on silicon and germanium", "design": {"semiconductor": "Si", "face": "(111)", "contact": "TiPdGe"}, "name": "TiPdGe on Si(111)", "semiconductor": "Si", "semiconductor_face": "(111)", "contact": "TiPdGe", "contact_structure": "relaxed from COD 8102974", "contact_space_group": "P-62m", "spin": "none, so any magnetic order is left out", "terminating_element": null, "segregated_element": null, "method": "Periodic cells of alternating semiconductor and contact, each with two interfaces and its own orientation of the contact, which takes the strain. The learned potential PET-MAD chose each cell's endings and arrangement. Our DFT code then relaxed all but the semiconductor's middle in r²SCAN (PAW, 480 eV). A barrier joins r²SCAN's Fermi level to the bulk's HSE06 band edges through the electrostatic potential in that middle, with spin–orbit coupling in the valence edge. It and the interface energy are means of the cell's two interfaces. The interface energy is against the bulk semiconductor and the strained contact, whose strain energy is the learned potential's, at the chemical potentials given, which are in the middle of any range that is left free, and against the pure element for any added atoms. That with no reservoir has each cell at the potentials that favour it least, of those that the two crystals allow. A relaxation has settled once its forces are under 0.12 eV/Å and the next step promises under 0.03 eV, or once they are under 0.35 eV/Å and two steps have gained under 0.03 eV.", "check_against_measurements": {"summary": "This method failed its comparison with measurements on such contacts. Against published barriers of 12 compound contacts on Si and Ge, half of them sputtered nitrides and most with one reading, it was 0.30 eV off (root mean square). The difference between two contacts was 0.36 eV off, which is worse than the 0.26 eV of predicting none, and had the right sign in only 7 of 18 pairs that differ by 0.2 eV or more. Three of the nitrides, including the worst miss, had an amorphous layer at the interface, which the calculation lacks, but it fails without them too. SiGe and interface energies are unchecked. So these values are this method's, and aren't known to be a real contact's.", "properties": {}}, "notes": ["with one cell, the barrier is that of the arrangement found, and another search could give a different one", "every interface is clean and at 0 K; the search lets the outer 3 to 4 Å of each crystal mix, which for a reactive metal can take up most or all of the contact, as that may be only 11 Å thick", "the search is short and can miss the lowest arrangement, and the barriers have no image lowering or band bending", "the k-mesh is shifted to leave out the zone's centre, so states at a band's very edge aren't sampled; a negative barrier means that the Fermi level lies in the band, and its size is rough", "VASP supplied the band edges' small steps from the k-mesh to the true extrema, and the spin–orbit shift"], "electron_barrier_eV": 0.64, "hole_barrier_eV": 0.48, "hse06_band_gap_eV": 1.12, "interface_energy_J_per_m2": 0.3, "interface_energy_with_no_reservoir_J_per_m2": 2.09, "values_are": "means over the cells", "cells_without_a_result": 0, "barrier_standard_error_eV": 0.14, "barrier_standard_error_is": "from the 0.14 eV by which such a contact's cells usually scatter", "chemical_potentials_against_the_elements_eV": {"Si": 0.0, "Ti": -0.71, "Pd": -0.71, "Ge": -0.71}, "cells": [{"contact_face": "(0001)", "contact_strains_percent": [1.0, 1.0], "area_angstrom2": 38.4, "formula": "Ge7Pd14Si42Ti9", "electron_barrier_eV": 0.64, "hole_barrier_eV": 0.48, "interface_energy_J_per_m2": 0.3, "rough_electron_barriers_at_the_semiconductors_upper_and_lower_faces_from_the_field_in_its_middle_eV": [0.56, 0.71], "depth_of_the_deepest_atom_whose_bonding_differs_from_the_bulks_angstrom": 4.0, "k_mesh": [6, 6, 1], "largest_force_eV_per_angstrom": 0.089, "relaxation_settled": true, "thickest_mixed_layer_angstrom": 1.4, "contact_atoms": 30, "contact_atoms_over_3.6_angstrom_from_the_semiconductors": 14, "structure_from_the_learned_potential": {"lattice_angstrom": [[0.0, 6.662, 0.0], [-5.77, -3.331, 0.0], [-0.42, 2.089, 33.682]], "species": ["Ti", "Ti", "Ti", "Ge", "Si", "Si", "Pd", "Pd", "Pd", "Pd", "Si", "Si", "Si", "Si", "Si", "Si", "Si", "Si", "Si", "Si", "Si", "Si", "Si", "Si", "Si", "Si", "Si", "Si", "Si", "Si", "Si", "Si", "Si", "Si", "Si", "Si", "Si", "Si", "Si", "Si", "Si", "Si", "Si", "Si", "Si", "Si", "Pd", "Si", "Si", "Pd", "Pd", "Si", "Si", "Pd", "Ge", "Ti", "Ti", "Ti", "Ge", "Ge", "Pd", "Pd", "Pd", "Ti", "Ti", "Ti", "Ge", "Ge", "Ge", "Pd", "Pd", "Pd"], "cartesian_positions_angstrom": [[-1.915, 1.536, -12.706], [-4.266, 4.077, -12.706], [-5.337, 0.746, -12.702], [-1.912, 5.52, -12.562], [-3.806, 2.094, -10.977], [-0.026, 2.091, -10.976], [-1.916, 3.771, -10.839], [-3.631, -0.391, -10.822], [-0.201, 6.272, -10.817], [-1.918, 1.361, -9.667], [-3.834, -0.039, -8.386], [0.0, 6.621, -8.385], [-1.918, 3.382, -8.329], [-3.864, 4.421, -7.516], [-5.74, 1.088, -7.516], [-1.916, 1.025, -7.366], [-1.923, 1.11, -5.104], [-3.846, -2.221, -5.104], [0.0, 4.442, -5.104], [0.0, 2.221, -4.318], [-1.923, -1.11, -4.318], [-3.846, 2.221, -4.318], [0.0, 2.221, -1.963], [-1.923, -1.11, -1.963], [-3.846, 2.221, -1.963], [-3.846, 0.0, -1.178], [0.0, 6.662, -1.178], [-1.923, 3.331, -1.178], [-3.846, 0.0, 1.178], [0.0, 6.662, 1.178], [-1.923, 3.331, 1.178], [-1.923, 1.11, 1.963], [-3.846, -2.221, 1.963], [0.0, 4.442, 1.963], [-1.923, 1.11, 4.318], [-3.846, -2.221, 4.318], [0.0, 4.442, 4.318], [0.0, 2.221, 5.104], [-1.923, -1.11, 5.104], [-3.846, 2.221, 5.104], [-1.935, -1.093, 7.448], [-3.84, 2.206, 7.448], [-5.741, -1.093, 7.524], [-1.946, 3.354, 8.22], [-5.763, 3.302, 8.222], [-3.806, 0.025, 8.315], [-4.688, -0.484, 10.402], [-2.174, 3.352, 10.569], [-0.108, 6.435, 10.572], [-2.182, -0.984, 11.662], [-3.864, 1.931, 11.659], [-4.209, -2.339, 11.865], [-0.283, 4.187, 11.865], [-0.893, 1.706, 11.911], [-2.441, 0.81, 13.569], [-2.333, 3.62, 13.652], [0.044, 6.166, 13.654], [-4.688, -0.485, 13.653], [-4.268, -2.44, 15.491], [-0.403, 4.194, 15.49], [-2.318, -0.876, 15.469], [-3.839, 1.768, 15.463], [-0.862, 1.731, 15.407], [-4.713, -0.496, 17.312], [-2.336, 3.616, 17.322], [0.035, 6.169, 17.317], [-2.335, 0.873, 17.312], [-4.26, -2.454, 19.137], [-0.415, 4.21, 19.136], [-2.34, -0.84, 19.2], [-3.843, 1.74, 19.173], [-0.833, 1.743, 19.158]]}, "structure_relaxed_in_r2scan": {"lattice_angstrom": [[0.0, 6.662, 0.0], [-5.77, -3.331, 0.0], [-0.426, 2.077, 33.652]], "species": ["Ti", "Ti", "Ti", "Ge", "Si", "Si", "Pd", "Pd", "Pd", "Pd", "Si", "Si", "Si", "Si", "Si", "Si", "Si", "Si", "Si", "Si", "Si", "Si", "Si", "Si", "Si", "Si", "Si", "Si", "Si", "Si", "Si", "Si", "Si", "Si", "Si", "Si", "Si", "Si", "Si", "Si", "Si", "Si", "Si", "Si", "Si", "Si", "Pd", "Si", "Si", "Pd", "Pd", "Si", "Si", "Pd", "Ge", "Ti", "Ti", "Ti", "Ge", "Ge", "Pd", "Pd", "Pd", "Ti", "Ti", "Ti", "Ge", "Ge", "Ge", "Pd", "Pd", "Pd"], "cartesian_positions_angstrom": [[-1.931, 1.572, -12.676], [-4.282, 4.094, -12.697], [-5.317, 0.768, -12.703], [-1.909, 5.534, -12.565], [-3.833, 2.107, -10.969], [-0.019, 2.122, -10.946], [-1.916, 3.8, -10.856], [-3.599, -0.418, -10.802], [-0.237, 6.267, -10.788], [-1.937, 1.391, -9.69], [-3.825, -0.065, -8.354], [-0.01, 6.603, -8.353], [-1.924, 3.333, -8.258], [-3.869, 4.395, -7.507], [-5.732, 1.062, -7.521], [-1.912, 0.996, -7.366], [-1.923, 1.11, -5.104], [-3.846, -2.221, -5.104], [0.0, 4.442, -5.104], [0.0, 2.221, -4.318], [-1.923, -1.11, -4.318], [-3.846, 2.221, -4.318], [0.0, 2.221, -1.963], [-1.923, -1.11, -1.963], [-3.846, 2.221, -1.963], [-3.846, 0.0, -1.178], [0.0, 6.662, -1.178], [-1.923, 3.331, -1.178], [-3.846, 0.0, 1.178], [0.0, 6.662, 1.178], [-1.923, 3.331, 1.178], [-1.923, 1.11, 1.963], [-3.846, -2.221, 1.963], [0.0, 4.442, 1.963], [-1.923, 1.11, 4.318], [-3.846, -2.221, 4.318], [0.0, 4.442, 4.318], [0.0, 2.221, 5.104], [-1.923, -1.11, 5.104], [-3.846, 2.221, 5.104], [-1.933, -1.112, 7.452], [-3.836, 2.188, 7.458], [-5.745, -1.102, 7.51], [-1.942, 3.34, 8.219], [-5.76, 3.289, 8.192], [-3.799, 0.001, 8.316], [-4.624, -0.414, 10.465], [-2.179, 3.378, 10.567], [-0.068, 6.436, 10.537], [-2.143, -0.961, 11.586], [-3.852, 1.97, 11.62], [-4.21, -2.318, 11.874], [-0.284, 4.211, 11.895], [-0.866, 1.727, 11.856], [-2.425, 0.835, 13.538], [-2.34, 3.627, 13.66], [0.04, 6.192, 13.683], [-4.695, -0.473, 13.679], [-4.274, -2.435, 15.5], [-0.417, 4.208, 15.496], [-2.326, -0.858, 15.428], [-3.844, 1.766, 15.419], [-0.863, 1.737, 15.414], [-4.709, -0.475, 17.305], [-2.35, 3.613, 17.307], [0.032, 6.169, 17.317], [-2.351, 0.889, 17.292], [-4.252, -2.451, 19.128], [-0.436, 4.198, 19.128], [-2.331, -0.83, 19.164], [-3.849, 1.734, 19.176], [-0.832, 1.73, 19.14]]}}], "notes_on_the_results": {"notes": ["the search could add or remove atoms at the chemical potentials given, as if from a reservoir, and the interface energy includes what that gained; had the two crystals been their only source, with pure elements left over, the same cells would give 2.09 J/m², or less if those elements reacted in turn"]}, "run_times": ["structure search with the learned potential PET-MAD, 2 runs (72 to 106 atoms): 542 to 709 s each on 16 vCPUs (AMD EPYC).", "r²SCAN relaxation in our DFT code (72 atoms): 86 s on 16 vCPUs (Intel Xeon).", "r²SCAN single point in our DFT code (72 atoms): 320 s on 16 vCPUs (AMD EPYC)."]}